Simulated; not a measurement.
{"formula": "TlNb2PS10", "space_group": "Pc", "property": "piezoelectric response", "method": {"name": "r²SCAN+rVV10, from the Berry phases and stresses of strained cells, the Born charges and the vibrations at Γ, at 0 K, with the response to a field in r²SCAN", "program": "dft", "known_error": "In our tests of r²SCAN on three crystals like wurtzite, d₃₃ was 2 to 20% from the measured one, and a soft crystal's coefficients, or those whose electrons' and atoms' parts largely cancel, can be much further off."}, "notes": ["The coefficients are the independent ones of one domain, in Voigt's notation, with x along a and y in the plane of a and b. e is for a held strain, and d for a free crystal. Both change sign in the inverted crystal.", "The values leave out spin–orbit coupling.", "The remaining notes are on the crystal's structure and ground state.", "The gap in r²SCAN+rVV10 is typically 20 to 30% too narrow, by our tests."], "caution": "The crystal's structure or ground state is in some doubt; see the notes after the results.", "values": {"largest_longitudinal_e_C_per_m2": 0.3, "largest_longitudinal_d_pC_per_N": 9.4, "largest_shear_d_pC_per_N": 14.6, "size_of_hydrostatic_d_pC_per_N": 6.7, "largest_longitudinal_g_mV_m_per_N": 88.1, "largest_thickness_coupling_k2_percent": 2.2, "largest_shear_thickness_coupling_k2_percent": 1.8, "largest_clamped_film_e31f_C_per_m2": 0.23, "largest_harvesting_figure_GPa": 0.53, "e_C_per_m2": {"e11": 0.27, "e12": -0.05, "e13": 0.08, "e15": 0.02, "e24": 0.07, "e26": -0.13, "e31": 0.18, "e32": 0.01, "e33": 0.27, "e35": -0.03}, "d_pC_per_N": {"d11": 8.9, "d12": -4.1, "d13": 0.0, "d15": 0.8, "d24": 3.5, "d26": -14.2, "d31": 4.3, "d32": -2.2, "d33": 2.5, "d35": 0.6}, "elastic_constants_GPa": {"C11": 35.9, "C12": 10.8, "C13": 17.6, "C22": 35.9, "C23": 15.7, "C33": 91.7, "C44": 16.8, "C55": 16.7, "C66": 8.8, "C15": 1.1, "C25": 2.0, "C35": -16.6, "C46": -0.4}}, "structure": {"cell": {"a": 6.944, "b": 7.347, "c": 13.055, "beta": 106.53}, "sites": [["Tl", "2a", 0, 0.0095, 0], ["Nb", "2a", 0.4167, 0.4352, 0.2424], ["Nb", "2a", 0.4248, 0.4442, 0.9528], ["P", "2a", 0.5773, 0.094, 0.122], ["S", "2a", 0.1552, 0.3632, 0.3316], ["S", "2a", 0.1549, 0.3722, 0.7881], ["S", "2a", 0.1594, 0.45, 0.0582], ["S", "2a", 0.3532, 0.3329, 0.5889], ["S", "2a", 0.373, 0.0908, 0.2097], ["S", "2a", 0.4356, 0.0876, 0.9605], ["S", "2a", 0.6792, 0.3493, 0.4142], ["S", "2a", 0.685, 0.3602, 0.1388], ["S", "2a", 0.6968, 0.3896, 0.8635], ["S", "2a", 0.7867, 0.0939, 0.672]], "relaxed_in": "r²SCAN+rVV10", "starting_structure": "a calculated one from the Materials Project"}, "ground_state": {"method": "r²SCAN+rVV10", "program": "dft", "energy_above_hull_meV_per_atom": 0, "magnetic_order": "none"}, "notes_on_the_results": {"notes": ["The longitudinal e is largest in size along (x, y, z) = (0.96, 0.00, 0.29), at +0.30 C/m². Of that, −0.09 comes from the electrons with the atoms held, and +0.39 from the atoms' shifts.", "A plate's most nearly longitudinal thickness vibration has a coupling k² of up to 2.2%, with the plate's normal along (x, y, z) = (0.96, 0.00, 0.29). Along it, the static permittivity with the cell held is 11.6, and the stiffness against stretching is 38 GPa. A shear thickness vibration's k² is up to 1.8%, with the normal along (x, y, z) = (0.84, 0.54, 0.07). Its motion is along (x, y, z) = (−0.45, 0.88, −0.14), with an e of 0.15 C/m² in size and a stiffness at zero field of 11.7 GPa. The static permittivity along that normal is 11.4.", "In a film that its substrate holds in the plane, the transverse coefficient e₃₁,f, which is the charge on its faces for a stretch in the plane, is up to 0.23 C/m² in size, with the film's normal along (x, y, z) = (0.48, 0.86, 0.16). With that normal, e₃₁,f is +0.23 C/m² for a stretch along (x, y, z) = (0.88, −0.47, −0.09), against +0.09 for one across that. Of the +0.23, +0.14 comes from the electrons with the atoms held, and +0.09 from the atoms' shifts, to which the vibration at 301 cm⁻¹ (93% S, by kinetic energy) gives +0.06. The harvesting figure e₃₁,f²/ε is up to 0.53 GPa, with the normal along (x, y, z) = (0.47, 0.86, 0.18), where the film's relative permittivity is 10.9.", "In size, the largest longitudinal d is 9.4 pC/N, along (x, y, z) = (0.98, 0.00, 0.20). The largest voltage coefficient g of a plate with electrodes on its faces, which is d over the free crystal's permittivity, both along its normal, is 88.1 mV m/N, along (x, y, z) = (0.98, 0.00, 0.22). The largest shear coefficient of any cut is 14.6 pC/N in size, with the field along b, and the shear in a plane that contains the field. The hydrostatic coefficient, which is the polarisation that an equal pressure on all sides gives, is 6.7 pC/N in size.", "The remaining notes are on the crystal's structure and ground state.", "The crystal's strongest bonds, judged by their lengths, formed layers before its relaxation, and now form a three-dimensional network."]}, "run_times": {"this_property": ["r²SCAN+rVV10 finite-difference Γ-point phonons with their ground state (28 atoms, 36 k-points): 20 min on 16 vCPUs (Intel Xeon).", "r²SCAN DFPT permittivity and Born charges with their ground state (28 atoms, 36 k-points, further k-points of its own for the field's response): 85 s on 16 vCPUs (Intel Xeon).", "r²SCAN+rVV10 single point with Berry-phase polarisation, 9 runs (28 atoms, 75 k-points): 19 to 76 s each on 16 vCPUs, summing to 6.4 min.", "Together these used 7.5 vCPU-hours."]}}